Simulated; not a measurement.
{"formula": "Y2O2Te", "space_group": "I4/mmm", "property": "point defect", "of": {"defect": "Te vacancy"}, "method": {"name": "r²SCAN supercell at one k-point, searched from several starting structures in PBEsol, corrected for its size, and set against HSE06's band edges", "program": "VASP 6.6.1, with our DFT code for the band edges and the permittivity, and pydefect 0.10.1 for the correction", "known_error": "Seven anion vacancies' levels were 0.6 eV from measured ones on average; formation energies were 0.5 eV off for Schottky and Frenkel pairs, nearly all in halides, and a like calculation of neutral oxygen vacancies was 0.8 eV off."}, "notes": ["Charges from +2 to 0 were calculated, in a supercell of 60 atoms whose images lie 11.1 Å apart. There, at one mean-value k-point, away from Γ, VASP relaxed five defect structures with PBEsol, and then, with r²SCAN, the best at each charge that the defect held. A relaxation stops, often at its first step in the second functional, once it is predicted to gain under 4 meV more in the first or 8 meV in the second, and that gain is counted. One that runs out of steps may have up to 50 meV left. The size correction (after Kumagai and Oba) uses a static permittivity of 14 to 28 by axis.", "O₂ is taken as no richer than at 1000 K and 1 bar, and all else is at 0 K.", "The remaining notes are on the crystal's structure and ground state.", "The gap in r²SCAN is typically 20 to 30% too narrow, by our tests."], "caution": "Some of these results are doubtful; see the notes after them.", "values": {"host_band_gap_eV": 1.65, "stable_charges": [2, 1, 0], "further_charges_may_be_stable": true, "transition_levels": [{"charges": "+2/+1", "above_valence_band_eV": 1.46, "below_conduction_band_eV": 0.19, "kind": "shallow donor"}, {"charges": "+1/0", "above_valence_band_eV": 1.6, "below_conduction_band_eV": 0.05, "kind": "shallow donor"}], "formation_energy_with_fermi_level_at_valence_band_top_eV": {"+2": -3.25, "+1": -1.79, "0": -0.18}, "formation_energy_with_fermi_level_in_mid_gap_eV": -1.6, "growth_for_these_energies": {"favours_the_defect": "most", "chemical_potentials_from_elements_at_0_K_eV": {"Te": -3.37}, "in_equilibrium_with": ["elemental Y", "solid Y₂O₃ from the Materials Project"]}, "opposite_growth": {"chemical_potentials_from_elements_at_0_K_eV": {"Te": 0.0}, "in_equilibrium_with": ["elemental Te"], "adds_to_formation_energy_eV": 3.37}}, "structure": {"cell": {"a": 3.924, "c": 12.464}, "sites": [["Y", "4e", 0, 0, 0.3367], ["O", "4d", 0, 0.5, 0.25], ["Te", "2a", 0, 0, 0]], "relaxed_in": "r²SCAN", "starting_structure": "a calculated one from the Materials Project"}, "ground_state": {"method": "r²SCAN", "program": "our DFT code", "energy_above_hull_meV_per_atom": 0, "magnetic_order": "none"}, "notes_on_the_results": {"notes": ["Its formation energy is below zero at every Fermi level, so either the crystal takes up this defect in bulk, or a competing phase that would limit it isn't listed.", "Aligned by the mean electrostatic potential, HSE06's valence-band top lies 0.23 eV below r²SCAN's, and its conduction-band bottom 0.01 eV below r²SCAN's, whose gap is 1.43 eV with the supercell's settings. These values leave out spin–orbit coupling, which narrows the ground state's gap by 0.02 eV. Unless it is said below, a deep level stays put while those edges move, so its depth changes by that edge's shift.", "The level (+2/+1) is shallow: no deeper state of its electron was found by a search that began in PBEsol, and a hydrogen-like model with a calculated band mass of 1.7 free-electron masses binds it by roughly 0.19 eV. The level (+1/0) is shallow: no deeper state of its electron was found by a search that began in PBEsol, and a hydrogen-like model with a calculated band mass of 1.7 free-electron masses binds it by roughly 0.047 eV.", "At a charge of +2, its 10 nearest Y (at first 3.44 to 4.20 Å away) move about 0.05 Å outwards, its 8 nearest O (at first 3.68 Å away) move by under 0.05 Å on average, and its 4 nearest Te (at first 3.92 Å away) move about 0.45 Å inwards.", "No run was made at a negative charge, since the search stops where PBEsol shows no level of the defect's own for more electrons, so such a state isn't ruled out."]}, "run_times": {"this_property": ["Our DFT code, r²SCAN single point (5 atoms, 100 k-points): 4 s on 4 vCPUs (AMD EPYC).", "Our DFT code, HSE06 single point with band energies (5 atoms, 147 k-points, bands at 4 k-points): 6.1 min on 16 vCPUs (AMD EPYC).", "Our DFT code, r²SCAN single point with band energies (5 atoms, 243 k-points, bands at 4 k-points): 5 s on 4 vCPUs (AMD EPYC).", "Our DFT code, r²SCAN DFPT Γ-point phonons, permittivity and Born charges with their ground state (5 atoms, 147 k-points, further k-points of its own for the field's response): 34 s on 4 vCPUs (AMD EPYC).", "pydefect, finite-size charge corrections, 4 runs: 2 to 5 s each on 4 vCPUs (AMD EPYC), summing to 11 s.", "Its runs, timed or not, include those on the perfect crystal, and any on an element, but not those behind its hull of competing phases."]}}